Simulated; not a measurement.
{"formula": "LaPd2Ga2", "space_group": "P4/nmm", "property": "surface energy and work function", "of": {"face": "(1 1 2)", "termination": "PdGa, with La2Pd2Ga2 at 0.66 Å beneath it as cut"}, "method": {"name": "r²SCAN on a slab", "program": "dft", "known_error": "In our r²SCAN tests, work functions were 0.2 eV too low on average and up to 0.7 (37 faces of 16 crystals), and five elements' mean surface energies within 21% of measurement; compounds' are untested."}, "notes": ["The surface stress is rough: in our test on one face of a metal, it went from 0.8 to 1.9 N/m with the mesh and the thickness.", "The cut breaks 10.8 La–Ga (3.33 to 3.38 Å), 10.8 La–Pd (3.35 to 3.36 Å), 10.8 Pd–Ga (2.53 to 2.56 Å) and 2.7 Ga–Ga (3.13 Å) bonds per nm², for the two new faces together.", "The slab is bare and stoichiometric. A learned potential (PET-OMat) chose its cut and starting positions, from which r²SCAN relaxed it. A reconstruction may have been missed, and no other thickness was tried."], "caution": "The crystal's structure or ground state is in some doubt; see the notes after the results.", "structure": {"origin_choice": 2, "cell": {"a": 4.426, "c": 10.01}, "sites": [["La", "2c", 0.25, 0.25, 0.2508], ["Pd", "2a", 0.75, 0.25, 0], ["Pd", "2c", 0.25, 0.25, 0.6284], ["Ga", "2b", 0.75, 0.25, 0.5], ["Ga", "2c", 0.25, 0.25, 0.8779]], "relaxed_in": "r²SCAN", "starting_structure": "a calculated one from the Materials Project", "slab": {"atoms": 40, "thickness_A": 10.6, "surface_cell": {"a": 6.26, "b": 11.81, "gamma": 90.0}}}, "values": {"surface_energy_J_per_m2": 1.08, "work_function_eV": 3.72, "tensile_surface_stress_averaged_over_directions_N_per_m": 0.7, "outer_atoms_move_out_from_slab_middle_A": {"Pd": -0.46, "Ga": -0.14}}, "ground_state": {"method": "r²SCAN", "program": "dft", "energy_above_hull_meV_per_atom": 0, "magnetic_order": "none"}, "notes_on_the_results": {"notes": ["The remaining notes are on the crystal's structure and ground state.", "Learned potentials relaxed some other structures of this formula and put them higher, and DFT didn't calculate them, so one may still be lower."]}, "run_times": {"this_property": ["The learned potential PET-OMat, first guess at the structure, which DFT may not use (10 atoms): 15 s on 4 vCPUs (AMD EPYC).", "The learned potential PET-OMat, screening and relaxations of candidate slabs, 3 runs (at most 112 atoms): from 26 s (1 face) to 12 min (13 faces) on 16 vCPUs, summing to 14 min.", "r²SCAN relaxation in a fixed cell, 3 runs (cell with vacuum): from 26 s (20 atoms, 81 k-points, 4 steps) to 2.3 min (40 atoms, 24 k-points, 7 steps) on 16 vCPUs (AMD EPYC), summing to 3.4 min.", "r²SCAN single point, 6 runs: from 14 s (10 atoms, 1,183 k-points) to 64 s (30 atoms, 78 k-points, cell with vacuum) on 16 vCPUs (AMD EPYC), summing to 3.8 min.", "Together these used 5.6 vCPU-hours.", "These runs were for 3 cuts of its faces together."]}}